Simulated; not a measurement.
{"step": "Ru(EtCp)(dmpd)* → Ru(EtCp)* + dmpd*", "abbreviations": {"dmpd": "2,4-dimethylpentadienyl, C7H11", "EtCp": "ethylcyclopentadienyl, C7H9"}, "face": "Ru(0001)", "about": "Part of a network of reactions for the thermal atomic layer deposition of Ru on itself. The slab was cut from the crystal at rev-vdW-DF2's lattice (a = 2.711, c = 4.276 Å), and is 6.4 Å thick, with its lowest 50% of atoms held. In rev-vdW-DF2's tests of this slab with Cl, CO and an adatom, a finer k-mesh than the energies' moved an energy of adsorption by up to 0.01 eV (0.5%), a wider cell (where the site was the same) by 0.01 eV (0.6%), and more held layers by 0.07 eV (3.3%), where the percentages are of those energies' mean size.", "method": "Plane-wave PAW DFT in our DFT code. rev-vdW-DF2 made the structures and vibrations, from starts that learned potentials proposed, and r²SCAN+rVV10, optB88-vdW and RPBE are single points on those structures. optB88-vdW is close kin to rev-vdW-DF2, so their agreement shows little, and RPBE has no dispersion, so it binds large fragments too weakly. A star marks what is adsorbed. Each fragment is alone in its cell on a clean face, where a film that grows is crowded and rough. Energies are electronic, with no zero-point energy unless they say so. The slab is Ru100, with its lowest 50 atoms held, in a cell of 1.59 nm² by 27.5 Å, with a dipole correction. Its k-mesh is 2×2 shifted for structures and 3×3 shifted for energies, which are extrapolated from a Gaussian smearing of 0.2 eV. Each energy had a search for lower electronic states. rev-vdW-DF2's also tested for a magnet, and the other methods have spin only where it found one. Wavenumbers are with the slab held still, so by the reduced mass the stretch of a bond to one of its atoms is too low, by up to about half where that atom is much the lighter. Reactants and products are each at their lowest found, and apart, from runs that aren't among those timed here. For a metal complex that any cycle doses, a whole silane, H2, O2, O3 and N2O, that is only among the forms in which it lands from the gas. Free molecules and solids were relaxed in rev-vdW-DF2 too, in cells and meshes of their own, and each method has one cutoff for them and the slab. Atoms count as bonded within 1.22 times the sum of their covalent radii plus 0.1 Å, and hollows of different stacking aren't told apart.", "search": "The learned potential PET-MAD began 64 scans, and refined the lowest. Another learned potential climbed from 32 copies of the lowest tops. DFT tried 4 of the lowest paths, and a lower one may exist. Moves between sites and conformers are taken to be faster than the step. One calculator jumped between all these structures, which is the likely cause of any warning on its trajectory's energy.", "known_errors": ["Against 15 barriers of small molecules on Ru, Rh, Ir and NiAl, derived from measurements (three are those of functionals that match molecular beams, one of them RPBE), the mean absolute error was 0.41 eV (46% of the mean size) in rev-vdW-DF2, 0.50 (55%) in r²SCAN+rVV10, 0.35 (39%) in optB88-vdW and 0.16 (18%) in RPBE. On average rev-vdW-DF2 put the 7 from the gas 0.56 eV (77%) too low, the 5 splittings on the surface 0.29 eV (31%) too low and the 3 recombinations 0.28 eV (22%) too high. In rev-vdW-DF2, 29 differences between them of over 0.2 eV (0.87 on average) were 58% off, and 86% had the right sign. So rev-vdW-DF2 missed our pass mark (0.2 eV and 25%, with differences under 50% off and 85% right in sign). RPBE met it. Trends between faces are barely tested. No measured case had a halogen, a precursor or a large ligand, or was on Mo or a silicide.", "In all 26 whole reactions that were checked against tabulated enthalpies (of metal halides, carbonyls and RuO₄), all four methods put the way from the gaseous precursor to the film too far uphill, by a mean 1.6 to 1.9 eV a molecule (47% to 57% of the mean size). Their spread doesn't show this error, and how it's shared among the steps is unknown.", "A random 162 steps were searched again on PET-MAD alone, about three times as hard and from another seed. In rev-vdW-DF2 its top was over 0.1 eV lower (about 14% of a typical barrier) in 24, and that much higher in 11. Only 10 of the lower ones were converged saddles that lead to the products, and those were at most 0.5 eV lower.", "As a test of the program alone, VASP made r²SCAN+rVV10 single points on the same structures for 1099 steps of smaller fragments without spin. Its barriers differed from our DFT code's by a mean 0.004 eV (0.6% of their mean size), and by at most 0.03."], "outcome": "On the lowest proposed path DFT couldn't converge this step's saddle, so the barrier is only an estimate, which may be too high or too low. The top is no stationary point: DFT relaxed it with its reacting coordinates held where PET-MAD's path was highest, and with springs on any other bond within the adsorbate that was about to part. Its distances from the slab were held too, as a first relaxation slid away from that point or was otherwise unsound. ", "reaction_energy_eV": {"rev-vdW-DF2": -2.82, "r²SCAN+rVV10": -3.05, "optB88-vdW": -2.63, "RPBE": -2.04, "range": "1.01 eV, 38% of their mean size (0.42 eV without RPBE)", "signs": "agree"}, "in_rev-vdW-DF2": {"apart": {"Ru(EtCp)(dmpd)*": "C to 1 Ru (×2)", "Ru(EtCp)*": "Ru to 3 Ru", "dmpd*": "C to 3 Ru (×2); C to 1 Ru (×3); H to 1 Ru"}, "at_the_top": {"bonds_to_the_slab_Å": {"C2–Ru(s)": [2.16], "C5–Ru(s)": [2.43], "C10–Ru(s)": [2.25], "C13–Ru(s)": [2.16]}, "own_bonds_Å": {"Ru1–C2": 2.39, "Ru1–H3": 1.96, "C2–C5": 1.46, "C5–C6": 1.52, "C5–C10": 1.46, "Ru1–C12": 2.28, "C10–C12": 1.47, "Ru1–C13": 2.34, "C12–C13": 1.46, "Ru1–H14": 1.92, "C13–H14": 1.17, "C12–C16": 1.5, "C20–C24": 1.53, "Ru1–C27": 2.14, "C24–C27": 1.49, "Ru1–C28": 2.15, "C27–C28": 1.44, "Ru1–C30": 2.18, "C28–C30": 1.44, "Ru1–C32": 2.22, "C30–C32": 1.43, "Ru1–C34": 2.15, "C27–C34": 1.44, "C32–C34": 1.43}, "bader_charge_e": -0.1, "bader_charges_e": {"Ru1": 0.62, "C2": -0.26, "C5": -0.1, "C6": 0.0, "C10": -0.11, "C12": -0.09, "C13": -0.26, "C16": 0.01, "C20": 0.03, "C24": 0.08, "C27": -0.07, "C28": -0.11, "C30": -0.08, "C32": -0.09, "C34": -0.12}, "work_function_eV": {"clean": 5.29, "with_it": 3.74}, "d_band_centre_of_the_bonded_atoms_when_clean_eV": -1.46, "largest_move_of_a_slab_atom_Å": 0.13, "wavenumbers_cm-1": "5 34 38 52 62 75 81 86 104 123 133 148 168 205 207 237 258 264 285 305 310 331 359 365 394 402 420 438 467 475 515 555 578 590 650 666 772 779 801 805 817 827 840 848 865 880 884 935 958 962 969 984 990 1004 1023 1026 1028 1042 1049 1061 1131 1196 1215 1222 1249 1269 1278 1299 1339 1343 1349 1353 1359 1370 1374 1379 1381 1396 1403 1419 1426 1434 1444 1447 1465 2267 2571 2756 2772 2896 2941 2944 2949 2964 2978 3014 3018 3018 3020 3024 3027 3118 3124 3136 3148"}}, "notes": ["Ru(EtCp)(dmpd)* is taken as it lands from the gas, with no full bond from its Ru to the slab. A form with one may be much lower, and may be the one in which it lands on another face.", "Whatever has over nine atoms other than H is in a wider cell than the rest. Each energy is taken against its own cell's clean slab.", "In RPBE the reactant lies above the free molecule at this structure, so that method's rates here mean little."], "run_times": ["a search for a fragment's poses with the learned potential PET-MAD (135 atoms): 786 s on 16 vCPUs (AMD EPYC).", "a search for a step's saddles with the learned potential PET-MAD (135 atoms): 6,325 s on 16 vCPUs (AMD EPYC).", "rev-vdW-DF2 search for a saddle and its ends in our DFT code, with the learned potential PET-MAD choosing the steps (135 atoms): 15,064 s on 16 vCPUs (AMD EPYC).", "rev-vdW-DF2 relaxation of a slab in our DFT code (100 atoms): 82 s on 16 vCPUs (AMD EPYC).", "rev-vdW-DF2 single point on a slab in our DFT code, with a search for lower electronic states, 3 runs (100 to 135 atoms): 43 to 1,472 s each on 16 vCPUs (AMD EPYC).", "r²SCAN+rVV10 single point on a slab in our DFT code, with a search for lower electronic states, 2 runs (100 to 135 atoms): 330 to 577 s each on 16 vCPUs (AMD EPYC).", "optB88-vdW single point on a slab in our DFT code, with a search for lower electronic states, 2 runs (100 to 135 atoms): 94 to 198 s each on 16 vCPUs (AMD EPYC).", "RPBE single point on a slab in our DFT code, with a search for lower electronic states, 2 runs (100 to 135 atoms): 73 to 164 s each on 16 vCPUs (AMD EPYC).", "searches for saddles and their ends with a learned potential, and not DFT (135 atoms): 54 s on one shared H100.", "rev-vdW-DF2 relaxation of a held top in our DFT code, with the learned potential PET-MAD choosing the steps (135 atoms): 229 s on 16 vCPUs (AMD EPYC).", "rev-vdW-DF2 force constants of an adsorbate by finite differences in our DFT code, 6 runs (135 atoms): 1,505 to 2,524 s each on 16 vCPUs (AMD EPYC)."]}